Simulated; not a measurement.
{"reaction": "PdCl2(cod) → PdCl(cod) + Cl", "what": "Loss of Cl from dichloro(1,5-cyclooctadiene)palladium as a radical, in the gas", "ligands": {"cod": "1,5-cyclooctadiene"}, "about": "Each species is calculated as one uncharged molecule in vacuum, in its lowest form found, whatever its form in a real solid, liquid or vapour. Molecules are chosen to fill series, and some have never been made.", "series": ["Loss of Cl from MCl2(cod) as a radical, in the gas"], "method": {"program": "The DFT code, in Gaussian basis sets, with all electrons and scalar relativity (X2C).", "structures": "Shapes, conformers and spins were searched with the learned potential OrbMol-v2. The lowest few of each spin were then relaxed in PBE0-D3(BJ), which also gave the harmonic vibrations. That used x2c-TZVPPall on C and H, and the energies' basis on other atoms.", "energies": "Single points on those structures, each with a search for lower electronic states, in x2c-TZVPPall (quadruple zeta from K on) with added diffuse functions, and with no counterpoise correction. Open shells are unrestricted, and so is a singlet where that lowers it. Each species has the spin that is lowest in ωB97M-V, which is the main method. ωB97M(2) is a double hybrid. Its second-order term can fail badly for a partly filled d shell, above all in the first row.", "CCSD(T)": "On restricted Hartree–Fock orbitals, in x2c-TZVPPall, plus MP2's change on going to x2c-QZVPPall with added diffuse functions. Hf to Hg instead have cc-pwCVTZ-PP and cc-pwCVQZ-PP, with core potentials. The valence is correlated, with any shells just under it, and the rest is frozen. It isn't extrapolated to a complete basis.", "thermal_terms": "An ideal gas at 1 bar, of rigid rotors with PBE0-D3(BJ)'s unscaled harmonic vibrations. The entropy of modes under about 100 cm⁻¹ is damped by Grimme's formula. Only one conformer counts, so entropies and free energies of floppy molecules are rough. All the methods share these terms, and the spin–orbit shift.", "charges_and_bond_orders": "Intrinsic charges and spin populations come from the DFT code's own form of intrinsic atomic orbitals, and bond orders are Wiberg–Mayer indices in similar orbitals.", "spin_orbit_coupling": "Its shift is that of self-consistent two-component PBE0, in a triple-zeta basis with spin–orbit core potentials on heavy atoms. A light degenerate radical has its first-order lowering instead, and a free F, Cl or Br atom has its hydride's shift plus that lowering (an atom's from the DFT code's built-in PBE atom)."}, "check_against_measurements": "This reaction counts as unchecked, as the check had too few cases like it. On 30 measured transition metals' bond enthalpies (nearly all to F, Cl or methyl, and none of them to Zr or Hf), ωB97M-V is off by a mean of 18 kJ/mol (4.8%), and passes the marks that were set beforehand.", "check_of_the_search": "Of 139 random reactions that were searched again, with 2.5 times the effort and other random starts, 0 of 263 species and 2 of 32 saddles came out over 4 kJ/mol lower. The largest fall in a barrier was 41 kJ/mol (13%). The reaction enthalpies moved by a mean of 0.1 kJ/mol (0.04%). That leaves out 1 whose repeat hadn't ended.", "products_less_reactants": {"enthalpy_at_298_K_kJ_per_mol": {"ωB97M-V": 277.7, "PBE0-D3(BJ)": 286.5, "r²SCAN-D4": 304.9, "ωB97M(2)": 293.9, "CCSD(T)": 286.4}, "agreement": "The 5 values agree on its sign. They span 27 kJ/mol, or 10% of ωB97M-V's.", "its_parts_kJ_per_mol": {"ωB97M-V electronic energy": 286.4, "spin–orbit shift": -3.8, "PBE0-D3(BJ) zero-point energy": -8.3, "heating to 298 K": 3.4}, "PBE0-D3(BJ)_entropy_at_298_K_J_per_mol_K": 155, "ωB97M-V_Gibbs_energy_at_1_bar_kJ_per_mol": {"298 K": 231, "500 K": 200, "700 K": 169}, "D3(BJ)_dispersion's_part_of_PBE0's_value_kJ_per_mol": 11.7}, "the_broken_bond_in_PBE0-D3(BJ)": {"ligand": "Cl", "distances_Å": {"Pd–Cl": 2.278}, "bond_order": 0.53, "relaxed_force_constant_N_per_m": 184, "ligand's_intrinsic_charge_e": -0.5, "ligand's_Bader_charge_e": -0.51, "electronic_energy_to_part_the_unrelaxed_fragments_kJ_per_mol": 310, "their_relaxation_afterwards_kJ_per_mol": {"the rest": -15, "the ligand": 0}}, "ceilings_on_the_rate": {"method": "A rough ceiling, as no path was searched: the equilibrium constant, times the rate at which the two products would rejoin if every collision of hard spheres 5 Å across did so, and at most kT/h. A barrier to rejoining, a change of spin or the need to line up makes the real rate lower, perhaps by powers of ten. It's the forward rate alone, in the high-pressure limit, so a small molecule at a reactor's pressure can be far slower, and a surface far faster. The rates aren't checked against measurements, and an error of 10 kJ/mol changes one 8-fold at 300 °C. The methods share their entropies, whose error can be tenfold too, and isn't in the spread.", "200 °C": {"log10_of_the_rate_per_s": {"ωB97M-V": -12.7, "PBE0-D3(BJ)": -13.7, "r²SCAN-D4": -15.7, "ωB97M(2)": -14.5, "CCSD(T)": -13.7}, "spread_across_methods_in_powers_of_ten": 3.0, "in_ωB97M-V": {"set_by": "the products' parting", "ΔH_kJ_per_mol": 278, "log10_of_the_prefactor_of_exp(−ΔH/RT)_per_s": 18.0}}, "300 °C": {"log10_of_the_rate_per_s": {"ωB97M-V": -7.4, "PBE0-D3(BJ)": -8.2, "r²SCAN-D4": -9.9, "ωB97M(2)": -8.9, "CCSD(T)": -8.2}, "spread_across_methods_in_powers_of_ten": 2.5, "in_ωB97M-V": {"set_by": "the products' parting", "ΔH_kJ_per_mol": 278, "log10_of_the_prefactor_of_exp(−ΔH/RT)_per_s": 18.0}}, "400 °C": {"log10_of_the_rate_per_s": {"ωB97M-V": -3.7, "PBE0-D3(BJ)": -4.3, "r²SCAN-D4": -5.8, "ωB97M(2)": -4.9, "CCSD(T)": -4.3}, "spread_across_methods_in_powers_of_ten": 2.1, "in_ωB97M-V": {"set_by": "the products' parting", "ΔH_kJ_per_mol": 278, "log10_of_the_prefactor_of_exp(−ΔH/RT)_per_s": 17.9}}}, "species": [{"species": "PdCl2(cod)", "name": "dichloro(1,5-cyclooctadiene)palladium", "formula": "C8H12Cl2Pd", "spin": "singlet", "spins_tried": ["singlet", "triplet"], "starts_relaxed": {"by the learned potential": 46, "by DFT, until clearly higher": 3}, "in_PBE0-D3(BJ)": {"bonds_to_the_centre": [{"ligand": "Cl", "count": 2, "distances_Å": {"Pd–Cl": 2.277}, "bond_order": 0.53, "relaxed_force_constant_N_per_m": 184, "ligand's_intrinsic_charge_e": -0.5}, {"ligand": "cod", "count": 1, "binds": "by 4 of its 4 possible donor atoms", "distances_Å": {"Pd–C": [2.18, 2.18, 2.2, 2.201]}, "sum_of_those_bonds'_orders": 1.27, "ligand's_intrinsic_charge_e": 0.21}], "angles_degrees": {"Cl–Pd–Cl": [92], "Cl–Pd–cod": [134]}, "centre's_charge_e": {"intrinsic": 0.79, "Bader": 0.63}, "dipole_moment_D": 9.24, "highest_filled_level_eV": -7.2, "orbital_gap_eV": 4.67, "zero_point_energy_kJ_per_mol": 490.0, "entropy_at_298_K_J_per_mol_K": 444, "strongest_harmonic_infrared_bands_[cm⁻¹,km/mol]": [[342, 27], [1466, 20], [3035, 35], [3084, 38], [3120, 21]], "atoms_Å": "Pd 0.000 0.000 0.000; Cl 2.258 -0.040 0.296; Cl -0.021 2.271 -0.164; C -0.899 -2.213 -1.768; C -2.218 -1.472 -1.536; C -2.028 -0.147 -0.840; C -2.116 0.057 0.520; C -2.316 -0.990 1.577; C -1.565 -2.298 1.312; C -0.201 -2.074 0.708; C 0.084 -2.082 -0.641; H -1.083 -3.274 -1.973; H -0.420 -1.814 -2.664; H -2.693 -1.291 -2.501; H -2.915 -2.086 -0.966; H -2.051 0.742 -1.461; H -2.227 1.085 0.848; H -1.970 -0.567 2.522; H -3.388 -1.180 1.707; H -2.146 -2.957 0.666; H -1.442 -2.829 2.256; H 0.650 -2.141 1.378; H 1.129 -2.178 -0.913"}}, {"species": "PdCl(cod)", "name": "chloro(1,5-cyclooctadiene)palladium", "formula": "C8H12ClPd", "spin": "doublet", "⟨S²⟩_in_ωB97M-V": 0.753, "starts_relaxed": {"by the learned potential": 40, "by DFT, until clearly higher": 1}, "in_PBE0-D3(BJ)": {"bonds_to_the_centre": [{"ligand": "Cl", "count": 1, "distances_Å": {"Pd–Cl": 2.292}, "bond_order": 0.54, "relaxed_force_constant_N_per_m": 169, "ligand's_intrinsic_charge_e": -0.61}, {"ligand": "cod", "count": 1, "binds": "by 4 of its 4 possible donor atoms", "distances_Å": {"Pd–C": [2.183, 2.209, 2.277, 2.333]}, "sum_of_those_bonds'_orders": 1.21, "ligand's_intrinsic_charge_e": 0.03}], "angles_degrees": {"Cl–Pd–cod": [144]}, "centre's_charge_e": {"intrinsic": 0.59, "Bader": 0.43}, "centre's_intrinsic_spin_population": 0.69, "dipole_moment_D": 7.16, "highest_filled_level_eV": -5.78, "orbital_gap_eV": 3.19, "zero_point_energy_kJ_per_mol": 481.7, "entropy_at_298_K_J_per_mol_K": 434, "strongest_harmonic_infrared_bands_[cm⁻¹,km/mol]": [[339, 28], [1466, 18], [3029, 50], [3079, 53], [3114, 24]], "atoms_Å": "Pd 0.000 0.000 0.000; Cl -0.395 -1.711 1.474; C 0.761 2.884 -0.030; C -0.698 3.030 0.430; C -1.348 1.726 0.803; C -2.075 0.936 -0.041; C -2.319 1.172 -1.503; C -1.121 1.739 -2.281; C 0.213 1.163 -1.866; C 1.041 1.693 -0.903; H 1.078 3.802 -0.540; H 1.400 2.798 0.852; H -0.716 3.689 1.299; H -1.291 3.527 -0.337; H -1.358 1.462 1.855; H -2.637 0.123 0.408; H -3.186 1.831 -1.633; H -2.604 0.214 -1.943; H -1.273 1.530 -3.341; H -1.087 2.825 -2.194; H 0.652 0.440 -2.547; H 2.078 1.364 -0.908"}}, {"species": "Cl", "name": "chlorine atom", "formula": "Cl", "smiles": "[Cl]", "spin": "doublet", "⟨S²⟩_in_ωB97M-V": 0.752}], "run_times": ["search over shapes, conformers and spins, with the learned potential OrbMol-v2, 2 runs (22 to 23 atoms): 135 to 257 s each on 4 vCPUs (AMD EPYC).", "PBE0-D3(BJ) relaxations and vibrations, in the DFT code (23 atoms): 502 s on 16 vCPUs (AMD EPYC).", "single points in four functionals, with PBE0's charges and bond orders, in the DFT code (23 atoms): 185 s on 16 vCPUs (AMD EPYC).", "PBE0-D3(BJ) relaxations and vibrations, in the DFT code (22 atoms): 1,411 s on 8 vCPUs (Intel Xeon).", "single points in four functionals, with PBE0's charges and bond orders, in the DFT code (22 atoms): 520 s on 8 vCPUs (AMD EPYC).", "PBE0-D3(BJ) relaxations and vibrations, in the DFT code (1 atoms): 5 s on 4 vCPUs (Intel Xeon).", "single points in four functionals, with PBE0's charges and bond orders, in the DFT code (1 atoms): 7 s on 4 vCPUs (Intel Xeon).", "PBE0 single points without and with spin–orbit coupling, in the DFT code, 2 runs (22 to 23 atoms): 52 to 252 s each on 8 vCPUs (AMD EPYC).", "CCSD(T) in a triple-zeta basis, and MP2 in a quadruple-zeta one, in the DFT code, 2 runs (22 to 23 atoms): 40 to 112 s each on one H200.", "PBE0 single points without and with spin–orbit coupling, in the DFT code (2 atoms): 3 s on 4 vCPUs (AMD EPYC).", "CCSD(T) in a triple-zeta basis, and MP2 in a quadruple-zeta one, in the DFT code (1 atoms): 4 s on 4 vCPUs (AMD EPYC).", "PBE0-D3(BJ) single points of the two unrelaxed fragments, in the DFT code (22 atoms): 28 s on 8 vCPUs (AMD EPYC)."]}